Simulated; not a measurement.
{"material": "amorphous Hf₀.₆Y₀.₄O₁.₅₄N₀.₁₇ on SiGe", "family": "amorphous insulators on silicon, germanium and other cubic channels", "design": {"channel": "SiGe", "host": "Hf", "guest": "Y", "share": 0.4, "nitrogen": 0.1}, "what": "one cell of amorphous Hf₀.₆Y₀.₄O₁.₅₄N₀.₁₇", "formula": "Hf21Y14N6O54", "method": "Quenched from the melt with the learned potential PET-MAD, which also gave the vibrations, and relaxed with its cell in r²SCAN (our DFT code). The gap with vibrations is from one snapshot, so its difference from the gap at rest is noisy. A gap is at Γ. It passes over one filled level for every 20 anions, and up to as many empty ones that are spread over fewer than ten atoms. The optical permittivity is from r²SCAN in VASP.", "check_against_measurements": {"summary": "This method failed its check, against internal photoemission from one group on 12 channels and photoemission from seven groups on silicon. Between channels, a change in the insulator's conduction edge over the channel's valence edge was 0.68 eV off (root mean square), where 0.5 was allowed and predicting no change gives 0.70. A change of insulator was 0.69 eV off for electrons, against 0.64, and 0.87 for holes, against 0.92. Without silica, both were about twice as far off as predicting no change. Against internal photoemission, the conduction edges of insulators other than silica lay 0.5 eV too low on silicon, on average, and 0.5 eV too high on germanium. Barriers for holes were 0.7 eV too high on average, and Al₂O₃'s and HfO₂'s on silicon 0.9 to 2.3 eV too high. Nine of the alloy channels weren't compared, SiGe among them. The channel's gap, which the barrier for electrons subtracts, is unchecked, as are the density, the permittivity and the bonds.", "properties": {}}, "caveats": ["By our own rule, a cell is partly crystallised if its cations' strongest Bragg peak is over half a perfect crystal's. Glassy ones have 0.15 to 0.4 of it, and some lie between.", "The hybrid's gaps of these glasses can miss those of real films by about 2 eV either way. Silica's is 9.9 eV against a measured 8.9 (Afanas'ev and Stesmans, 2000)."], "quench_ps": 14.4, "partly_crystallised": false, "density_g_cm3": 7.362, "optical_permittivity_zz": 4.229, "gap_ev": {"r2scan": 3.78, "hse06": 4.677, "dielectric_dependent_pbe0": 5.31, "dielectric_dependent_pbe0_with_vibrations": 5.283}, "cations": {"Hf": {"anions_around": 5.905, "median_bond_angstrom": 2.092}, "Y": {"anions_around": 6.786, "median_bond_angstrom": 2.332}}, "largest_force_left_ev_angstrom": 0.042, "structure_from_learned_potential": {"lattice_angstrom": [[11.067, 0.0, 0.0], [0.0, 11.067, 0.0], [0.0, 0.0, 11.067]], "sites_fractional": [["O", 0.3423, 0.0817, 0.01], ["Hf", 0.077, 0.4926, 0.2091], ["O", 0.3037, 0.0819, 0.7337], ["N", 0.9653, 0.3904, 0.3085], ["Hf", 0.2106, 0.1759, 0.0974], ["O", 0.5349, 0.4779, 0.9588], ["O", 0.7451, 0.0185, 0.1308], ["O", 0.0481, 0.9052, 0.2808], ["O", 0.2714, 0.5204, 0.9323], ["O", 0.5877, 0.8198, 0.1092], ["O", 0.4964, 0.5879, 0.1835], ["N", 0.2071, 0.8175, 0.9604], ["O", 0.5582, 0.1094, 0.7047], ["Hf", 0.6541, 0.8931, 0.2679], ["Hf", 0.0153, 0.5833, 0.6754], ["Hf", 0.8404, 0.2727, 0.253], ["O", 0.1355, 0.7201, 0.7176], ["Y", 0.2991, 0.4654, 0.5126], ["O", 0.47, 0.949, 0.5353], ["O", 0.0239, 0.5404, 0.0448], ["Hf", 0.091, 0.0596, 0.3931], ["Hf", 0.1239, 0.1776, 0.7171], ["Hf", 0.6455, 0.0111, 0.5706], ["Y", 0.927, 0.7811, 0.3956], ["O", 0.7989, 0.0869, 0.6321], ["O", 0.8529, 0.3046, 0.0663], ["O", 0.2098, 0.0913, 0.2549], ["O", 0.5788, 0.2133, 0.9862], ["N", 0.6531, 0.3112, 0.2329], ["O", 0.5277, 0.7964, 0.3625], ["Y", 0.363, 0.467, 0.0949], ["Hf", 0.6081, 0.3184, 0.4257], ["O", 0.6884, 0.857, 0.6714], ["Y", 0.3985, 0.8864, 0.0364], ["O", 0.3052, 0.7898, 0.4601], ["O", 0.4235, 0.3271, 0.4453], ["Y", 0.5168, 0.1761, 0.1646], ["Y", 0.1426, 0.7631, 0.1641], ["O", 0.7993, 0.2897, 0.4478], ["O", 0.4305, 0.7066, 0.9519], ["O", 0.3563, 0.2809, 0.1451], ["O", 0.5823, 0.1486, 0.4574], ["Y", 0.2317, 0.8941, 0.6284], ["Y", 0.9079, 0.9312, 0.6565], ["N", 0.2484, 0.5666, 0.2395], ["O", 0.9774, 0.8311, 0.0554], ["Y", 0.0115, 0.3625, 0.9367], ["Hf", 0.2801, 0.6885, 0.844], ["Y", 0.4894, 0.7382, 0.5784], ["O", 0.442, 0.5845, 0.457], ["O", 0.5007, 0.0054, 0.2535], ["Y", 0.8764, 0.6606, 0.0104], ["O", 0.7347, 0.5387, 0.0752], ["Hf", 0.2749, 0.3962, 0.7982], ["Y", 0.702, 0.9251, 0.9457], ["O", 0.0844, 0.9966, 0.7434], ["Hf", 0.5532, 0.441, 0.7624], ["O", 0.8205, 0.8216, 0.2318], ["Hf", 0.752, 0.6978, 0.7396], ["Hf", 0.3768, 0.9368, 0.3747], ["O", 0.7134, 0.3764, 0.839], ["O", 0.8895, 0.903, 0.85], ["Hf", 0.9196, 0.9739, 0.1644], ["O", 0.1801, 0.2505, 0.8831], ["Hf", 0.98, 0.3629, 0.4856], ["O", 0.6083, 0.6082, 0.688], ["Hf", 0.3942, 0.6674, 0.3061], ["Hf", 0.0625, 0.9258, 0.9174], ["Hf", 0.6849, 0.3673, 0.0238], ["O", 0.9395, 0.1175, 0.283], ["N", 0.7073, 0.7308, 0.9127], ["O", 0.3685, 0.7895, 0.7214], ["O", 0.0989, 0.5034, 0.5176], ["Hf", 0.4525, 0.1299, 0.8565], ["O", 0.5245, 0.9692, 0.9081], ["O", 0.0421, 0.9218, 0.5079], ["Y", 0.7889, 0.2784, 0.6811], ["O", 0.3224, 0.8292, 0.2226], ["N", 0.4336, 0.3049, 0.7904], ["O", 0.3615, 0.5291, 0.6997], ["O", 0.6175, 0.3665, 0.607], ["Hf", 0.5868, 0.6494, 0.0278], ["O", 0.8936, 0.7232, 0.5985], ["O", 0.2605, 0.0442, 0.4785], ["O", 0.0092, 0.6552, 0.2702], ["O", 0.0519, 0.0575, 0.0419], ["O", 0.0967, 0.4618, 0.7792], ["O", 0.2357, 0.3036, 0.6331], ["O", 0.1237, 0.3354, 0.1067], ["Y", 0.4037, 0.176, 0.5831], ["O", 0.0493, 0.1932, 0.5235], ["O", 0.8911, 0.444, 0.6188], ["O", 0.7422, 0.9239, 0.4309], ["O", 0.8976, 0.6089, 0.8167], ["O", 0.9648, 0.2366, 0.777]]}, "structure_after_r2scan": {"lattice_angstrom": [[11.086, -0.009, -0.205], [-0.009, 11.234, -0.003], [-0.205, -0.003, 10.764]], "sites_fractional": [["O", 0.344, 0.084, 0.0072], ["Hf", 0.0877, 0.4865, 0.2204], ["O", 0.2917, 0.0856, 0.7201], ["N", 0.9978, 0.3727, 0.3324], ["Hf", 0.2016, 0.1874, 0.067], ["O", 0.5364, 0.4705, 0.9604], ["O", 0.7757, 0.988, 0.1291], ["O", 0.0409, 0.9032, 0.2715], ["O", 0.2889, 0.5095, 0.9438], ["O", 0.5838, 0.8173, 0.1059], ["O", 0.4997, 0.5908, 0.1867], ["N", 0.2072, 0.8022, 0.97], ["O", 0.5504, 0.1127, 0.6989], ["Hf", 0.667, 0.8864, 0.2666], ["Hf", 0.0111, 0.6002, 0.6711], ["Hf", 0.8486, 0.2769, 0.2726], ["O", 0.1111, 0.7522, 0.7386], ["Y", 0.3104, 0.4815, 0.5025], ["O", 0.4568, 0.9508, 0.5501], ["O", 0.0288, 0.5626, 0.0564], ["Hf", 0.0822, 0.0596, 0.39], ["Hf", 0.1167, 0.1693, 0.7248], ["Hf", 0.6349, 0.0118, 0.5731], ["Y", 0.9266, 0.7745, 0.3926], ["O", 0.7843, 0.0893, 0.6504], ["O", 0.8601, 0.3125, 0.08], ["O", 0.1333, 0.1025, 0.2103], ["O", 0.575, 0.2111, 0.9854], ["N", 0.6486, 0.308, 0.2282], ["O", 0.5366, 0.8053, 0.3741], ["Y", 0.3707, 0.4557, 0.1127], ["Hf", 0.6039, 0.3144, 0.4198], ["O", 0.6718, 0.8522, 0.6665], ["Y", 0.4013, 0.8849, 0.0319], ["O", 0.3088, 0.7898, 0.457], ["O", 0.4182, 0.333, 0.4411], ["Y", 0.5076, 0.1695, 0.1637], ["Y", 0.1436, 0.7573, 0.1632], ["O", 0.7875, 0.2867, 0.45], ["O", 0.431, 0.7052, 0.9422], ["O", 0.3446, 0.2697, 0.1542], ["O", 0.5653, 0.1448, 0.4467], ["Y", 0.2321, 0.8996, 0.6227], ["Y", 0.8971, 0.9363, 0.6317], ["N", 0.2585, 0.5575, 0.2632], ["O", 0.9723, 0.8376, 0.0522], ["Y", 0.003, 0.4081, 0.9257], ["Hf", 0.2701, 0.6756, 0.8471], ["Y", 0.4959, 0.7422, 0.6003], ["O", 0.4596, 0.5932, 0.4661], ["O", 0.5013, 0.9952, 0.2398], ["Y", 0.8651, 0.6652, 0.0885], ["O", 0.729, 0.5298, 0.0903], ["Hf", 0.2787, 0.3981, 0.7943], ["Y", 0.706, 0.9183, 0.9466], ["O", 0.0715, 0.9959, 0.737], ["Hf", 0.5574, 0.4406, 0.7613], ["O", 0.785, 0.7562, 0.2527], ["Hf", 0.7655, 0.704, 0.7598], ["Hf", 0.3885, 0.9315, 0.3733], ["O", 0.7157, 0.3684, 0.84], ["O", 0.8775, 0.8662, 0.8182], ["Hf", 0.962, 0.0062, 0.1383], ["O", 0.1861, 0.2597, 0.8818], ["Hf", 0.032, 0.3654, 0.5163], ["O", 0.6155, 0.6114, 0.7124], ["Hf", 0.4055, 0.6729, 0.3114], ["Hf", 0.0555, 0.8826, 0.8893], ["Hf", 0.6871, 0.363, 0.0333], ["O", 0.9209, 0.1158, 0.2912], ["N", 0.7222, 0.7255, 0.9365], ["O", 0.3502, 0.7806, 0.7217], ["O", 0.1139, 0.5288, 0.5256], ["Hf", 0.4564, 0.1329, 0.8552], ["O", 0.5269, 0.971, 0.9047], ["O", 0.047, 0.9179, 0.5014], ["Y", 0.7927, 0.2854, 0.6713], ["O", 0.325, 0.8251, 0.2197], ["N", 0.4307, 0.3026, 0.7734], ["O", 0.3694, 0.5296, 0.7019], ["O", 0.6191, 0.3739, 0.6013], ["Hf", 0.5834, 0.6441, 0.0253], ["O", 0.8901, 0.7257, 0.5925], ["O", 0.2624, 0.0508, 0.4403], ["O", 0.0082, 0.6492, 0.2703], ["O", 0.054, 0.0496, 0.9849], ["O", 0.1215, 0.5085, 0.7886], ["O", 0.2062, 0.3196, 0.6226], ["O", 0.1254, 0.3531, 0.0939], ["Y", 0.3956, 0.1814, 0.5741], ["O", 0.0467, 0.173, 0.5357], ["O", 0.911, 0.4454, 0.6102], ["O", 0.7564, 0.9336, 0.4353], ["O", 0.8963, 0.5864, 0.8126], ["O", 0.9725, 0.2644, 0.7712]]}, "run_times": ["r²SCAN and HSE06 on the channel's crystal in our DFT code (8 atoms): 40 s on 16 vCPUs (AMD EPYC).", "melt, quench and vibrations of the glass with PET-MAD, 6 runs (95 atoms): 874 to 1,043 s each on 4 vCPUs (Intel Xeon).", "r²SCAN relaxation of the glass in our DFT code, 6 runs (95 atoms): 174 to 1,199 s each on 16 vCPUs (AMD EPYC, Intel Xeon).", "levels of the glass in our DFT code, once with HSE06 and twice with dielectric-dependent PBE0, 6 runs (95 atoms): 443 to 606 s each on 16 vCPUs (AMD EPYC, Intel Xeon).", "melt and quench of the insulator on the channel with PET-MAD, 10 runs (220 atoms): 545 to 1,591 s each on 16 vCPUs (AMD EPYC, Intel Xeon).", "r²SCAN relaxation of the stack in our DFT code, 10 runs (220 atoms): 201 to 731 s each on 16 vCPUs (AMD EPYC, Intel Xeon)."]}